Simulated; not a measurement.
{"formula": "C4H10Cl3N2O2U", "space_group": "P-1", "property": "band gap", "method": {"name": "HSE06, without phonons or spin–orbit coupling", "program": "dft", "known_error": "We have no test on such magnets, and in our tests on four magnetic dioxides of actinides HSE06 missed the measured gap by 0.3 eV on average."}, "notes": ["Whether the gap is direct is judged in the zone of the magnetic cell, which is twice as large as the crystal's primitive cell and folds its bands.", "Spin–orbit coupling, which is left out, splits a partly filled f shell, and may change this gap markedly.", "The remaining notes are on the crystal's structure and ground state.", "A partly filled 5f shell has several states in r²SCAN, and a calculation can end in one that is up to 0.1 eV per atom above the lowest, with another gap and another ranking of the magnetic orders.", "The ground state's moments on uranium are the spins alone, without the orbital moments that spin–orbit coupling brings. The real moments on uranium, and their order, may be quite different, or they may vanish.", "r²SCAN puts the filled 5f levels of uranium too high and the empty ones too low, so the real gap may be much wider than r²SCAN's.", "r²SCAN+rVV10 can choose the wrong magnetic order, or give one to a crystal that really has none."], "caution": "The crystal's structure or ground state is in some doubt; see the notes after the results.", "values": {"band_gap_eV": 3.09, "gap_type": "direct", "least_direct_gap_eV": 3.09, "band_gap_with_spin_orbit_eV": null}, "structure": {"cell": {"a": 6.954, "b": 8.619, "c": 10.305, "alpha": 110.54, "beta": 104.11, "gamma": 92.89}, "sites": [["N", "2i", 0.1465, 0.3073, 0.4594], ["N", "2i", 0.3558, 0.0459, 0.2051], ["H", "2i", 0.0949, 0.3416, 0.2955], ["H", "2i", 0.1307, 0.4896, 0.2431], ["H", "2i", 0.0911, 0.1048, 0.6502], ["H", "2i", 0.2505, 0.0017, 0.5446], ["H", "2i", 0.2654, 0.6776, 0.6721], ["H", "2i", 0.3899, 0.6378, 0.535], ["H", "2i", 0.3514, 0.1828, 0.7041], ["H", "2i", 0.4392, 0.1367, 0.9667], ["H", "2i", 0.4774, 0.3279, 0.0104], ["H", "2i", 0.4792, 0.5725, 0.6828], ["U", "2i", 0.1221, 0.7739, 0.043], ["C", "2i", 0.1802, 0.2262, 0.5281], ["C", "2i", 0.2203, 0.1225, 0.6119], ["C", "2i", 0.4112, 0.6696, 0.6503], ["C", "2i", 0.4604, 0.172, 0.2697], ["O", "2i", 0.0794, 0.3698, 0.2091], ["O", "2i", 0.4526, 0.7682, -0.0072], ["Cl", "2i", 0.1406, 0.9885, 0.8768], ["Cl", "2i", 0.213, 0.4359, 0.9491], ["Cl", "2i", 0.2627, 0.7435, 0.3091]], "relaxed_in": "r²SCAN+rVV10", "starting_structure": "a calculated one from the Open Quantum Materials Database"}, "ground_state": {"method": "r²SCAN+rVV10", "program": "dft", "energy_above_hull_meV_per_atom": 238, "band_gap_eV": 1.44, "band_gap_with_spin_orbit_eV": 1.31, "magnetic_order": "antiferromagnetic"}, "notes_on_the_results": {"notes": ["HSE06 with spin–orbit coupling isn't set up here for magnets. The change that the coupling makes in r²SCAN+rVV10 would leave a gap of 2.96 eV, but what it does to this partly filled shell there needn't hold in HSE06.", "The remaining notes are on the crystal's structure and ground state.", "The ground state's band edges weren't searched for again with spin–orbit coupling, so its gap with that may be too wide."]}, "run_times": {"this_property": ["HSE06 single point with band energies, 2 runs (88 atoms, 6 k-points, bands at 6 k-points, spin-polarised): 85 min to 1.8 h each on 32 vCPUs (AMD EPYC).", "PBEsol+U single point, with its SCF unconverged (88 atoms, 4 k-points, spin-polarised): 95 s on 16 vCPUs (AMD EPYC).", "PBEsol+U single point, 2 runs (88 atoms, 4 k-points, spin-polarised): 28 s to 2.4 min each on 16 vCPUs (AMD EPYC).", "PBEsol+U search for the lowest filling of the orbitals (88 atoms, 4 k-points, spin-polarised, light settings): 7.7 min on 16 vCPUs (AMD EPYC).", "Together these used 106 vCPU-hours."]}}